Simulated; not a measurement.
{"step": "SiH2I2* → SiHI2* + H*", "covered_by": "Si*, 21 in the cell, or 16.9 a nm²", "face": "tetragonal MoSi₂(112)", "about": "Part of a network of reactions for the thermal atomic layer deposition of MoSi2 on itself. The slab was cut from the crystal at rev-vdW-DF2's lattice (a = 3.215, c = 7.867 Å), and is 8.3 Å thick, with its lowest 57% of atoms held and Si outermost. In rev-vdW-DF2 it had the lowest surface energy of 19 endings of 9 low-index faces that aren't polar, each in its smallest cell, at chemical potentials midway between those of the film's equilibria with its two neighbouring solids. In rev-vdW-DF2's tests of this slab with Cl, CO and an adatom, a finer k-mesh than the energies' moved an energy of adsorption by up to 0.02 eV (1.8%), a wider cell (where the site was the same) by 0.03 eV (2.3%), and more held layers by 0.09 eV (7.4%), where the percentages are of those energies' mean size. Its outer atoms shift off their symmetric places, in patterns that lie within 0.02 eV a cell of one another. The film is taken to be this form of the crystal, though it may grow in another, or be amorphous.", "method": "Plane-wave PAW DFT in our DFT code. rev-vdW-DF2 made the structures and vibrations, from starts that learned potentials proposed, and r²SCAN+rVV10, optB88-vdW and RPBE are single points on those structures. optB88-vdW is close kin to rev-vdW-DF2, so their agreement shows little. RPBE has no dispersion, so it binds large fragments too weakly, to the slab and to each other. A star marks what is adsorbed. Energies are electronic, with no zero-point energy unless they say so. PET-MAD ran with D3 dispersion. The slab is Mo24Si60, with its lowest 48 atoms held, in a cell of 1.24 nm² by 30 Å, with a dipole correction. Its k-mesh is 2×2 shifted for structures and 3×3 for energies, which are extrapolated from a Gaussian smearing of 0.2 eV. Each energy had a search for lower electronic states. rev-vdW-DF2's also tested for a magnet, and the other methods have spin only where it found one. In a bond or a structure the slab's atoms are marked (s) and the layer's (l), and z is from the slab's highest atom under the layer alone. Atoms count as bonded within 1.22 times the sum of their covalent radii plus 0.1 Å, and hollows of different stacking aren't told apart. Wavenumbers are with the slab held still, so by the reduced mass the stretch of a bond to one of its atoms is too low, by up to about half where that atom is much the lighter. The layer is held still too, so the stretch of a heavy atom's bond to one of its light atoms can be several times too low. The layer serves as the surface. Its atoms stay near their places in the lowest arrangement found in which all touch the slab, and none of the slab's moves by over about 1.8 Å. Each energy is taken against that layer alone. Whatever the equation names is added to the whole layer. Whether such a layer would form, or last at a process's temperature, isn't tested here. Each reactant and product is at its lowest found, in a cell of its own with the whole layer. But SiH2I2* was sought by landing the free molecule, so a lower form may lie behind a barrier. A path may pass through such a form, and the values still count from the given one.", "the_layer_alone_in_rev-vdW-DF2": {"copies_by_their_bonds": {"Si to 1 Si": 10, "Si to 1 Mo and 2 Si": 5, "Si to 1 Mo and 3 Si": 2, "no bond to the slab": 2, "Si to 1 Mo and 1 Si": 1, "Si to 1 Mo and 4 Si": 1}, "contacts_of_bonding_length_between_copies": {"Si–Si": 33}, "it_rebuilds_the_face": "It moves atoms of the slab by up to about 1.6 Å."}, "search": "The learned potential PET-MAD began 18 scans and 40 guesses with the bonds half made, and refined the lowest. DFT tried 3 of its lowest paths, and a lower one may exist. Moves between sites are taken to be faster than the step.", "known_errors": ["Against 15 barriers of small molecules on Ru, Rh, Ir and NiAl, derived from measurements (three are those of functionals that match molecular beams, one of them RPBE), the mean absolute error was 0.41 eV (46% of the mean size) in rev-vdW-DF2, 0.50 (55%) in r²SCAN+rVV10, 0.35 (39%) in optB88-vdW and 0.16 (18%) in RPBE. On average rev-vdW-DF2 put the 7 from the gas 0.56 eV (77%) too low, the 5 splittings on the surface 0.29 eV (31%) too low and the 3 recombinations 0.28 eV (22%) too high. In rev-vdW-DF2, 29 differences between them of over 0.2 eV (0.87 on average) were 58% off, and 86% had the right sign. So rev-vdW-DF2 missed our pass mark (0.2 eV and 25%, with differences under 50% off and 85% right in sign). RPBE met it. Trends between faces are barely tested. No measured case had a halogen, a precursor or a large ligand, or was on Mo or a silicide.", "That check is of clean faces. Among spectators only two values were checked, water's binding among O on Ru and CO's barrier to burning among O on Rh (with 0.44 of a layer, against the measured 0.5), and the mean absolute error was 0.18 eV (20% of the mean size) in rev-vdW-DF2, 0.33 (37%) in r²SCAN+rVV10, 0.18 (21%) in optB88-vdW and 0.27 (30%) in RPBE. These are too few for a pass.", "A lower arrangement may exist. A fragment that is no step's reactant has seldom had such a start.", "Of 161 random states and tops on covered faces, a search twice as long from another seed found one lower by over 0.1 eV for 29 (18%), by 1.12 eV at most, and only a higher one for 25. It found one for 1 of the 2 that had none.", "In 14 random cases with no spin in the narrower cells, VASP's r²SCAN+rVV10 gave the saddles' heights over their two ends within 0.008 eV of this program's on average (1.0% of their mean size), and 0.04 eV at worst."], "outcome": "The top is a saddle that was converged on DFT's forces, with a negative curvature along its mode. DFT relaxations from its two sides gave the structures before and after it. Those could stop at 0.05 eV/Å, so either may be a shelf and no true minimum.", "top_above_the_reactants_eV": {"covered": {"rev-vdW-DF2": 0.26, "r²SCAN+rVV10": 0.35, "optB88-vdW": 0.29, "RPBE": 0.4, "range": "0.14 eV, 43% of their mean size (0.09 eV without RPBE)"}, "clean": {"rev-vdW-DF2": 0.23, "r²SCAN+rVV10": 0.29, "optB88-vdW": 0.26, "RPBE": 0.32}}, "top_above_the_free_molecule_eV": {"covered": {"rev-vdW-DF2": -0.42, "r²SCAN+rVV10": -0.31, "optB88-vdW": -0.5, "RPBE": 0.68, "range": "1.18 eV, 247% of their mean size (0.19 eV without RPBE)", "signs": "differ, but only by RPBE's"}, "clean": {"rev-vdW-DF2": -0.41, "r²SCAN+rVV10": -0.35, "optB88-vdW": -0.45, "RPBE": 0.49}}, "top_above_the_products_eV": {"covered": {"rev-vdW-DF2": 1.64, "r²SCAN+rVV10": 1.96, "optB88-vdW": 1.65, "RPBE": 1.59, "range": "0.37 eV, 22% of their mean size (0.32 eV without RPBE)"}, "clean": {"rev-vdW-DF2": 1.45, "r²SCAN+rVV10": 1.66, "optB88-vdW": 1.49, "RPBE": 1.51}}, "reaction_energy_eV": {"covered": {"rev-vdW-DF2": -1.38, "r²SCAN+rVV10": -1.61, "optB88-vdW": -1.36, "RPBE": -1.2, "range": "0.41 eV, 30% of their mean size (0.25 eV without RPBE)", "signs": "agree"}, "clean": {"rev-vdW-DF2": -1.22, "r²SCAN+rVV10": -1.36, "optB88-vdW": -1.23, "RPBE": -1.18}}, "rise_of_the_top_from_the_clean_face_eV": {"rev-vdW-DF2": -0.01, "r²SCAN+rVV10": 0.05, "optB88-vdW": -0.05, "RPBE": 0.18, "range": "0.23 eV, of values near zero (0.10 eV without RPBE)", "signs": "differ"}, "rates": {"about": "By transition-state theory, at kT/h over the highest in free energy of the top and the two sides, with no tunnelling, diffusion or count of equivalent paths. Where two fragments meet, a constant is per site, and is to be multiplied by both coverages. The adsorbate's atoms vibrate harmonically on a rigid slab, with imaginary modes and those under 50 cm⁻¹ raised to that, which understates the entropy of what is loosely bound. They leave out the layer's own vibrations and the entropy of its arrangements.", "°C": [200, 300, 400], "forward": {"rev-vdW-DF2_zero_point_change_to_the_top_eV": -0.08, "rev-vdW-DF2_prefactor_over_the_top_at_300_°C_per_s": "2.6e+12", "log10_rate_constant_per_s": {"rev-vdW-DF2": [10.4, 10.8, 11.1], "r²SCAN+rVV10": [9.5, 10.0, 10.4], "optB88-vdW": [10.1, 10.5, 10.9], "RPBE": [9.0, 9.6, 10.1], "range": [1.4, 1.2, 1.0], "range_without_RPBE": [0.9, 0.8, 0.7]}}, "backward": {"rev-vdW-DF2_zero_point_change_to_the_top_eV": -0.06, "rev-vdW-DF2_prefactor_over_the_top_at_300_°C_per_s": "7.9e+12", "log10_rate_constant_per_s": {"rev-vdW-DF2": [-4.0, -1.0, 1.1], "r²SCAN+rVV10": [-7.4, -3.8, -1.3], "optB88-vdW": [-4.0, -1.0, 1.1], "RPBE": [-3.5, -0.6, 1.5], "range": [3.9, 3.2, 2.8], "range_without_RPBE": [3.4, 2.8, 2.4]}}, "from_the_gas": {"about": "Of an ideal gas that is trapped at every collision, and then either leaves or takes this step, on 15 sites a nm².", "collisions_per_site_and_s_at_10_Pa": [4800.0, 4400.0, 4000.0], "log10_chance_per_collision": {"rev-vdW-DF2": [-0.2, -0.6, -1.0], "r²SCAN+rVV10": [-1.0, -1.4, -1.7], "optB88-vdW": [0.0, -0.2, -0.5], "RPBE": [-11.4, -10.1, -9.1], "range": [11.4, 9.9, 8.6], "range_without_RPBE": [1.0, 1.2, 1.2]}}}, "in_rev-vdW-DF2": {"apart": {"SiH2I2*": "no bond to the slab", "H*": "H to 1 Si", "SiHI2*": "Si to 1 Si"}, "along_the_path": {"before": {"eV_against_the_top_on_the_structures_mesh": -0.19, "parting_Si2–H4_Å": 1.49, "bonded": "no bond to the slab"}, "top": {"eV_against_the_top_on_the_structures_mesh": 0.0, "parting_Si2–H4_Å": 1.58, "bonded": "no bond to the slab"}, "after": {"eV_against_the_top_on_the_structures_mesh": -1.07, "parting_Si2–H4_Å": 2.32, "bonded": "Si to 1 Si; H to 1 Si"}}, "at_the_top": {"bonds_to_the_slab_Å": "none, and the nearest contact is 2.02 Å", "own_bonds_Å": {"I1–Si2": 2.47, "Si2–H3": 1.49, "Si2–H4": 1.58, "Si2–I5": 2.48}, "bader_charge_e": -0.15, "bader_charges_e": {"I1": -0.49, "Si2": 1.99, "H3": -0.61, "H4": -0.56, "I5": -0.48}, "work_function_eV": {"the_layer_alone": 4.59, "with_it": 4.63}, "wavenumbers_cm-1": "224i 20 23 26 36 50 101 233 355 374 605 655 733 1457 2115", "structure_Å": "I1 0.00 0.00 5.14; Si2 0.43 -2.25 4.19; H3 1.77 -2.65 4.69; H4 -0.19 -2.02 2.75; I5 -1.14 -3.99 5.01"}}, "notes": ["SiH2I2* is taken as it lands from the gas, with no full bond from its Si to the slab. A form with one may be much lower, and may be the one in which it lands on another face.", "In RPBE the reactant lies above the free molecule at this structure, so barriers and rates from that state mean little there."], "doubts": ["Some of these results are doubtful; see the notes after them."], "notes_on_the_results": {"doubts": ["SiH2I2* moves distant atoms of the slab or the layer by up to 0.57 Å, so its energy may include a change of the face itself.", "H* moves distant atoms of the slab or the layer by up to 0.57 Å, so its energy may include a change of the face itself.", "SiHI2* moves distant atoms of the slab or the layer by up to 0.76 Å, so its energy may include a change of the face itself.", "In rev-vdW-DF2 1 of 5 starts of SiHI2* on the clean face didn't stay as they were. The lowest of those became SiHI* + I*, 0.23 eV below the given state, which may be short-lived.", "The top moves distant atoms of the slab or the layer by up to 0.74 Å, so its energy may include a change of the face itself.", "The top is taken against the reactant's rearranged layer too."]}, "run_times": ["a search for a fragment's layers with the learned potential PET-MAD (113 atoms): 2,237 s on 16 vCPUs (AMD EPYC).", "anneals by molecular dynamics, and relaxations with a learned potential, and not DFT (105 atoms): 147 s on one shared H100.", "relaxations with a learned potential, and not DFT (105 atoms): 1 s on one shared H100.", "rev-vdW-DF2 relaxation of a slab in our DFT code, 5 runs (105 atoms): 83 to 196 s each on 16 vCPUs (AMD EPYC, Intel Xeon).", "rev-vdW-DF2 single point on a slab in our DFT code, with a search for lower electronic states, 6 runs (105 to 110 atoms): 54 to 1,135 s each on 16 vCPUs (AMD EPYC, Intel Xeon).", "a search for a fragment's poses with the learned potential PET-MAD (110 atoms): 738 s on 16 vCPUs (AMD EPYC).", "a search for a step's saddles with the learned potential PET-MAD (110 atoms): 1,461 s on 16 vCPUs (Intel Xeon).", "rev-vdW-DF2 search for a saddle and its ends in our DFT code, with the learned potential PET-MAD choosing the steps (110 atoms): 3,286 s on 16 vCPUs (Intel Xeon).", "r²SCAN+rVV10 single point on a slab in our DFT code, with a search for lower electronic states, 3 runs (105 to 110 atoms): 161 to 295 s each on 16 vCPUs (AMD EPYC, Intel Xeon).", "optB88-vdW single point on a slab in our DFT code, with a search for lower electronic states, 3 runs (105 to 110 atoms): 58 to 101 s each on 16 vCPUs (AMD EPYC, Intel Xeon).", "RPBE single point on a slab in our DFT code, with a search for lower electronic states, 3 runs (105 to 110 atoms): 32 to 78 s each on 16 vCPUs (AMD EPYC, Intel Xeon).", "rev-vdW-DF2 force constants of an adsorbate by finite differences in our DFT code (110 atoms): 665 s on 16 vCPUs (AMD EPYC)."]}